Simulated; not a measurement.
{"formula": "BaMg3(CO3)4", "space_group": "R32", "property": "point defect", "of": {"defect": "interstitial H"}, "method": {"name": "r²SCAN supercell at one k-point, searched from several starting structures in PBEsol, corrected for its size, and set against HSE06's band edges", "program": "VASP 6.6.1, with our DFT code for the band edges and the permittivity, and pydefect 0.10.1 for the correction", "known_error": "Hydrogen's levels were 0.07 eV from measured ones on average in eight semiconductors, though in wide gaps it came out deep where a shallow state is also seen; formation energies were 0.5 eV off for Schottky and Frenkel pairs, nearly all in halides, and a like calculation of neutral oxygen vacancies was 0.8 eV off."}, "notes": ["Charges from +1 to −1 were calculated, in a supercell of 80 atoms whose images lie 9.6 Å apart. There, at one mean-value k-point, away from Γ, VASP relaxed eleven defect structures with PBEsol, and then, with r²SCAN, the best at each charge that the defect held. A relaxation stops, often at its first step in the second functional, once it is predicted to gain under 4 meV more in the first or 8 meV in the second, and that gain is counted. One that runs out of steps may have up to 50 meV left. The size correction (after Kumagai and Oba) uses a static permittivity of 8 to 20 by axis.", "Only its likeliest places were calculated, so a lower one may have been missed. Only the nearest neighbours are listed, so longer bonds may be left out. HSE06 often makes so wide a gap too narrow, by a few tenths of an eV or, in the widest, by over 2 eV, so levels may lie further from one edge or both than is given, and one just inside the true gap may be missed. The edges' error also passes into the formation energies of charged states, and of those with a shallow or localised carrier.", "The remaining notes are on the crystal's structure and ground state.", "The gap in r²SCAN is typically 20 to 30% too narrow, by our tests."], "structure": {"cell": {"a": 9.638, "c": 8.128}, "sites": [["Ba", "3a", 0, 0, 0], ["Mg", "9d", 0.5488, 0, 0], ["C", "3b", 0, 0, 0.5], ["C", "9e", 0.4496, 0, 0.5], ["O", "9e", 0.5854, 0, 0.5], ["O", "9e", 0.8659, 0, 0.5], ["O", "18f", 0.0121, 0.2164, 0.2007]], "relaxed_in": "r²SCAN", "starting_structure": "a calculated one from the Alexandria database"}, "values": {"host_band_gap_eV": 6.81, "stable_charges": [1, -1], "transition_levels": [{"charges": "+1/-1", "above_valence_band_eV": 3.59, "below_conduction_band_eV": 3.22}], "formation_energy_with_fermi_level_at_valence_band_top_eV": {"+1": -1.71, "-1": 5.47}, "formation_energy_with_fermi_level_in_mid_gap_eV": 1.69, "growth_for_these_energies": {"favours_the_defect": "most", "chemical_potentials_from_elements_at_0_K_eV": {"H": -0.71}, "in_equilibrium_with": ["H₂ gas at 1000 K and 1 bar"]}}, "ground_state": {"method": "r²SCAN", "program": "our DFT code", "energy_above_hull_meV_per_atom": 36, "magnetic_order": "none"}, "notes_on_the_results": {"notes": ["Aligned by the mean electrostatic potential, HSE06's valence-band top lies 0.93 eV below r²SCAN's, and its conduction-band bottom 0.43 eV above r²SCAN's, whose gap is 5.46 eV with the supercell's settings. Unless it is said below, a deep level stays put while those edges move, so its depth changes by that edge's shift.", "The level (+1/−1) takes more than one electron at once (negative U), and there the charge 0 lies 1.05 eV higher.", "At a charge of +1, it has 1 O at 1.03 Å. At a charge of −1, it has 1 C at 1.11 Å.", "With the Fermi level at the valence-band top, the formation energy is 2.93 eV at a charge of 0. By these runs that charge is never stable.", "H₂ is taken as no richer than at 1000 K and 1 bar, and all else is at 0 K. Steam and hydrogen's other gaseous compounds are counted only as solids at 0 K, so in a crystal that hydrogen reduces easily the true formation energy is higher. With the Fermi level less than 1.71 eV above the valence-band top, or less than 1.34 eV below the conduction-band bottom, its energy is below zero, so it would form until it had pushed the Fermi level back."]}, "run_times": {"this_property": ["Our DFT code, r²SCAN single point (20 atoms, 54 k-points): 11 s on 4 vCPUs (AMD EPYC).", "Our DFT code, HSE06 single point with band energies (20 atoms, 3×3×3 k-mesh, bands at 4 k-points): 45 s on 16 vCPUs (AMD EPYC).", "Our DFT code, r²SCAN single point with band energies (20 atoms, 100 k-points, bands at 4 k-points): 13 s on 4 vCPUs (AMD EPYC).", "Our DFT code, r²SCAN DFPT Γ-point phonons, permittivity and Born charges with their ground state (20 atoms, 54 k-points, further k-points of its own for the field's response): 33 s on 16 vCPUs (AMD EPYC).", "pydefect, finite-size charge corrections, 11 runs: 2 s each on 4 vCPUs (Intel Xeon), summing to 22 s.", "Its runs, timed or not, include those on the perfect crystal, and any on an element, but not those behind its hull of competing phases."]}}